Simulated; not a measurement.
{"formula": "Bi3NbO7", "space_group": "C222_1", "property": "surface energy and band edges", "of": {"face": "(0 1 0)", "termination": "O (out of 4 O), with 2 Bi at 1.18 Å, 3 O (out of 4 O) at 2.53 Å and 2 O at 2.72 Å beneath it as cut"}, "method": {"name": "r²SCAN on a slab, with HSE06 for the band edges that are marked so", "program": "dft", "known_error": "In our tests on ten faces, ionisation energies were on average 0.4 eV off in HSE06 and 0.8 in r²SCAN, and up to 1.1 and 1.7 too low (MgO), and seven faces' affinities 0.3 and 0.4 eV off on average, and up to 0.9 and 1.2; the surface energy is untested."}, "notes": ["The band edges are the crystal's own, and leave out the face's states in the gap.", "The cut isn't flat, but goes round some atoms.", "The slab is bare and stoichiometric. A learned potential (PET-OMat) chose its cut and starting positions, from which r²SCAN relaxed it, with its middle held. A reconstruction may have been missed.", "The remaining notes are on the crystal's structure and ground state.", "With spin–orbit coupling a gap in r²SCAN is usually too narrow, so it needn't be nearer the real one than the gap without."], "caution": "Some of these results are doubtful; see the notes after them.", "structure": {"cell": {"a": 7.881, "b": 10.914, "c": 7.612}, "sites": [["Bi", "4a", 0.049, 0, 0], ["Bi", "8c", 0.2381, 0.2564, 0.7586], ["Nb", "4a", 0.5067, 0, 0], ["O", "4b", 0, 0.1354, 0.25], ["O", "4b", 0, 0.5543, 0.25], ["O", "4b", 0, 0.8622, 0.25], ["O", "8c", 0.1601, 0.3701, 0.0537], ["O", "8c", 0.2039, 0.3849, 0.4616]], "relaxed_in": "r²SCAN", "starting_structure": "a calculated one from the Alexandria database", "slab": {"atoms": 66, "thickness_A": 16.4, "surface_cell": {"a": 7.61, "b": 7.88, "gamma": 90.0}}}, "values": {"surface_energy_J_per_m2": 0.47, "ionisation_energy_eV": 5.06, "electron_affinity_eV": 2.71, "ionisation_energy_hse06_eV": 5.47, "electron_affinity_hse06_eV": 2.42, "gap_at_face_eV": 2.16, "filled_surface_states_above_valence_top_eV": 0.19, "tensile_surface_stress_averaged_over_directions_N_per_m": 0.3, "outer_atoms_move_out_from_slab_middle_A": {"O": -0.49}}, "ground_state": {"method": "r²SCAN", "program": "dft", "energy_above_hull_meV_per_atom": 17, "magnetic_order": "none"}, "notes_on_the_results": {"notes": ["Relaxed in a learned potential, the crystal itself gains a little by distorting, which may have lowered this surface energy by up to 0.02 J/m².", "The cut breaks 20.0 Bi–O (2.44 to 2.67 Å) bonds per nm², besides 6.7 Bi–O (2.79 Å) contacts, for the two new faces together.", "The values leave out spin–orbit coupling, which takes the crystal's gap from 2.34 to 2.19 eV, and can move both band edges.", "The remaining notes are on the crystal's structure and ground state.", "The crystal lies 17 meV per atom above another structure of this formula, one built by analogy with a form of Sm₃NbO₇, in space group P-1.", "Without spin–orbit coupling, a wide gap in r²SCAN of an oxide of Bi is typically within about 10% of the measured edge of absorption."]}, "run_times": {"this_property": ["The learned potential PET-OMat, first guess at the structure, which DFT may not use (22 atoms): 9 s on 4 vCPUs (Intel Xeon).", "The learned potential PET-OMat, screening and relaxations of candidate slabs, 4 runs: from 93 s (at most 128 atoms, 1 face) to 10 min (at most 128 atoms, 13 faces) on 16 vCPUs, summing to 18 min.", "r²SCAN single point, 9 runs (9 k-points, cell with vacuum): from 13 s (44 atoms) to 48 s (66 atoms) on 16 vCPUs (AMD EPYC), summing to 4.5 min.", "r²SCAN single point, 6 runs: from 19 s (22 atoms, 36 k-points) to 36 s (44 atoms, 4 k-points, cell with vacuum) on 4 vCPUs (AMD EPYC), summing to 2.8 min.", "r²SCAN relaxation in a fixed cell, 7 runs (9 k-points, cell with vacuum): from 28 s (44 atoms, 7 steps) to 94 s (66 atoms, 9 steps) on 16 vCPUs (AMD EPYC), summing to 6.2 min.", "r²SCAN single point with band energies, 3 runs (66 atoms, 9 k-points, cell with vacuum): from 46 s (bands at 16 k-points) to 79 s (bands at 20 k-points) on 16 vCPUs (AMD EPYC), summing to 3.3 min.", "r²SCAN single point with band energies, 2 runs (22 atoms, bands at 1 k-point): 16 s (3×3×3 k-mesh) and 20 s (45 k-points) on 4 vCPUs (AMD EPYC).", "HSE06 single point with band energies (22 atoms, 45 k-points, bands at 4 k-points): 62 s on 16 vCPUs (AMD EPYC).", "HSE06 single point, 3 runs (44 atoms, 4 k-points, cell with vacuum): 10 to 13 min each on 16 vCPUs (AMD EPYC), summing to 35 min.", "Together these used 18 vCPU-hours.", "These runs were for 4 cuts of its faces together."]}}